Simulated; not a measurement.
{"formula": "Mn2VO3(PO4)", "space_group": "Cm", "property": "infrared spectrum", "method": {"name": "r²SCAN+U (U = 1.7 eV on Mn and 1 eV on V), from the harmonic vibrations at Γ and the Born charges, with those charges from Berry phases, and with the electronic permittivity in HSE06", "program": "dft", "known_error": "In our tests of r²SCAN on 200 measured infrared and Raman lines of 41 crystals, half of the frequencies were within 1.6% and nine in ten within 7%, soft ones worst, but no intensity was compared with a measurement; none of those tests was on a magnet."}, "notes": ["In our tests HSE06's electronic permittivity was 5% below the measured one in MnO, and 7 to 25% below PBEsol+U's in four oxides.", "By symmetry, the optical modes are 17A′ + 13A″, seen in both Raman and infrared spectra.", "Only a few kinds of bond are examined in naming a mode's motion, so it may also stretch others.", "The lines are at their harmonic, transverse frequencies. Stability away from Γ wasn't calculated. Intensities are areas, averaged over directions and for a mole of the formula as it's written. A relative one has the largest as 100. Brackets give the direction of the field that is absorbed. Only the main shares of the kinetic energy are given.", "The remaining notes are on the crystal's structure and ground state.", "In our tests on oxides of divalent Mn or Ni, the gap in r²SCAN with a U was mostly too narrow, by up to 1.8 eV.", "r²SCAN+U can choose the wrong magnetic order, or give one to a crystal that really has none."], "caution": "Some of these results are doubtful; see the notes after them.", "values": {"infrared_active_lines": 30, "strongest_line_cm-1": 823, "its_intensity_km_per_mol": 1646, "total_intensity_km_per_mol": 10408, "highest_polar_longitudinal_frequency_cm-1": 1131, "lines": [{"frequency_cm-1": 117, "symmetry": "A″ (∥ b)", "relative_intensity": 2, "raman_active": true, "kinetic_energy": "O 65%, Mn 33%"}, {"frequency_cm-1": 133, "symmetry": "A″ (∥ b)", "relative_intensity": 2, "raman_active": true, "kinetic_energy": "Mn 74%, O 20%"}, {"frequency_cm-1": 155, "symmetry": "A″ (∥ b)", "relative_intensity": 0, "raman_active": true, "kinetic_energy": "O 64%, Mn 17%"}, {"frequency_cm-1": 156, "symmetry": "A′ (⊥ b)", "relative_intensity": 4, "raman_active": true, "kinetic_energy": "O 88%"}, {"frequency_cm-1": 163, "symmetry": "A′ (⊥ b)", "relative_intensity": 7, "raman_active": true, "kinetic_energy": "Mn 68%"}, {"frequency_cm-1": 183, "symmetry": "A′ (⊥ b)", "relative_intensity": 14, "raman_active": true, "kinetic_energy": "Mn 61%, O 27%"}, {"frequency_cm-1": 189, "symmetry": "A″ (∥ b)", "relative_intensity": 0, "raman_active": true, "kinetic_energy": "Mn 67%, O 32%"}, {"frequency_cm-1": 192, "symmetry": "A″ (∥ b)", "relative_intensity": 2, "raman_active": true, "kinetic_energy": "O 86%"}, {"frequency_cm-1": 225, "symmetry": "A′ (⊥ b)", "relative_intensity": 27, "raman_active": true, "kinetic_energy": "O 45%, Mn 36%"}, {"frequency_cm-1": 260, "symmetry": "A″ (∥ b)", "relative_intensity": 15, "raman_active": true, "kinetic_energy": "O 64%, Mn 26%"}, {"frequency_cm-1": 281, "symmetry": "A′ (⊥ b)", "relative_intensity": 2, "raman_active": true, "kinetic_energy": "O 50%, Mn 35%"}, {"frequency_cm-1": 307, "symmetry": "A′ (⊥ b)", "relative_intensity": 41, "raman_active": true, "kinetic_energy": "O 58%, V 36%"}, {"frequency_cm-1": 311, "symmetry": "A″ (∥ b)", "relative_intensity": 2, "raman_active": true, "kinetic_energy": "O 64%, V 21%"}, {"frequency_cm-1": 313, "symmetry": "A′ (⊥ b)", "relative_intensity": 5, "raman_active": true, "kinetic_energy": "O 79%, V 19%"}, {"frequency_cm-1": 360, "symmetry": "A′ (⊥ b)", "relative_intensity": 1, "raman_active": true, "kinetic_energy": "O 92%"}, {"frequency_cm-1": 370, "symmetry": "A″ (∥ b)", "relative_intensity": 0, "raman_active": true, "kinetic_energy": "O 84%"}, {"frequency_cm-1": 391, "symmetry": "A″ (∥ b)", "relative_intensity": 2, "raman_active": true, "kinetic_energy": "O 90%"}, {"frequency_cm-1": 395, "symmetry": "A′ (⊥ b)", "relative_intensity": 12, "raman_active": true, "kinetic_energy": "O 77%"}, {"frequency_cm-1": 438, "symmetry": "A′ (⊥ b)", "relative_intensity": 14, "raman_active": true, "kinetic_energy": "O 93%"}, {"frequency_cm-1": 464, "symmetry": "A″ (∥ b)", "relative_intensity": 0, "raman_active": true, "kinetic_energy": "O 96%"}, {"frequency_cm-1": 526, "symmetry": "A′ (⊥ b)", "relative_intensity": 4, "raman_active": true, "kinetic_energy": "O 70%, P 29%"}, {"frequency_cm-1": 543, "symmetry": "A″ (∥ b)", "relative_intensity": 8, "raman_active": true, "kinetic_energy": "O 75%, P 23%"}, {"frequency_cm-1": 634, "symmetry": "A′ (⊥ b)", "relative_intensity": 8, "raman_active": true, "kinetic_energy": "O 48%, P 42%"}, {"frequency_cm-1": 790, "symmetry": "A′ (⊥ b)", "relative_intensity": 35, "raman_active": true, "kinetic_energy": "O 93%"}, {"frequency_cm-1": 821, "symmetry": "A″ (∥ b)", "relative_intensity": 86, "raman_active": true, "kinetic_energy": "O 65%, V 34%"}, {"frequency_cm-1": 823, "symmetry": "A′ (⊥ b)", "relative_intensity": 100, "raman_active": true, "kinetic_energy": "O 67%, V 33%"}, {"frequency_cm-1": 944, "symmetry": "A′ (⊥ b)", "relative_intensity": 69, "raman_active": true, "kinetic_energy": "O 72%, P 26%", "motion": "stretches P–O"}, {"frequency_cm-1": 1010, "symmetry": "A′ (⊥ b)", "relative_intensity": 45, "raman_active": true, "kinetic_energy": "O 78%, P 21%", "motion": "stretches P–O"}, {"frequency_cm-1": 1030, "symmetry": "A′ (⊥ b)", "relative_intensity": 75, "raman_active": true, "kinetic_energy": "O 77%, P 22%", "motion": "stretches P–O"}, {"frequency_cm-1": 1038, "symmetry": "A″ (∥ b)", "relative_intensity": 49, "raman_active": true, "kinetic_energy": "O 58%, P 42%", "motion": "stretches P–O"}]}, "structure": {"cell": {"a": 6.581, "b": 8.641, "c": 4.781, "beta": 102.82}, "sites": [["Mn", "4b", 0, 0.1919, 0], ["V", "2a", 0.2712, 0, 0.5934], ["P", "2a", 0.7306, 0, 0.4071], ["O", "2a", 0.1245, 0, 0.2522], ["O", "2a", 0.5298, 0, 0.5276], ["O", "2a", 0.9106, 0, 0.6767], ["O", "4b", 0.2325, 0.3537, 0.2259], ["O", "4b", 0.2649, 0.1647, 0.7868]], "relaxed_in": "r²SCAN+U (U = 1.7 eV on Mn and 1 eV on V)", "starting_structure": "a calculated one from the Materials Project"}, "ground_state": {"method": "r²SCAN+U", "program": "dft", "energy_above_hull_meV_per_atom": 0, "magnetic_order": "ferromagnetic"}, "notes_on_the_results": {"notes": ["The second strongest line, at 821 cm⁻¹, is 86% as strong as the strongest, so a small error could make them change places.", "The Born charges, as means over directions and each element's atoms, are 2.54 for Mn, 4.30 for V, 4.33 for P and −1.96 for O. A line's dipole needn't follow from the mean Born charges, since their principal values run from −5.27 to −0.63 for O."]}, "run_times": {"this_property": ["r²SCAN+U finite-difference Γ-point phonons with their ground state (11 atoms, 120 k-points, spin-polarised): 3.2 min on 16 vCPUs (AMD EPYC).", "r²SCAN+U single point with Berry-phase polarisation, 39 runs (11 atoms, 6×6×6 k-mesh, spin-polarised): 11 to 26 s each on 16 vCPUs, summing to 11 min.", "HSE06 single point (11 atoms, 36 k-points, spin-polarised): 29 s on 16 vCPUs (AMD EPYC).", "HSE06 DFPT permittivity and Born charges with their ground state (11 atoms, 36 k-points, further k-points of its own for the field's response, spin-polarised): 3.8 min on 16 vCPUs (AMD EPYC).", "Together these used 5.0 vCPU-hours."]}}